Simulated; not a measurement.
{"formula": "Na3La2YS6", "space_group": "C2/m", "property": "spin–orbit splittings at the band edges", "method": {"name": "r²SCAN with spin–orbit coupling", "program": "dft", "known_error": "In our tests on 11 semiconductors with no atom heavier than tellurium, r²SCAN's split-off energies were typically 5% under the measured ones (in Carrier and Wei, arXiv:cond-mat/0403409), while its gaps are usually too narrow, and its spin splittings have had only one test against measurement (Sakano et al., arXiv:1205.3005)."}, "notes": ["The bands, and so the gap, were made self-consistent with spin–orbit coupling, with no atom moved.", "The crystal has an inversion, which with time reversal keeps every level twofold, so no band's spins are split.", "Coordinates of k are in the reciprocal axes of the conventional cell.", "The remaining notes are on the crystal's structure and ground state.", "The gap in r²SCAN is typically 20 to 30% too narrow, by our tests."], "structure": {"cell": {"a": 7.175, "b": 12.431, "c": 7.041, "beta": 109.87}, "sites": [["Na", "2a", 0, 0, 0], ["Na", "4g", 0, 0.335, 0], ["La", "4h", 0, 0.1667, 0.5], ["Y", "2d", 0, 0.5, 0.5], ["S", "4i", 0.2565, 0, 0.732], ["S", "8j", 0.2386, 0.3395, 0.7345]], "relaxed_in": "r²SCAN", "starting_structure": "a calculated one from the Alexandria database"}, "values": {"r²SCAN_gap_without_the_coupling_eV": 2.87, "r²SCAN_gap_with_the_coupling_eV": 2.86, "valence_top_at": "near k = (0, 0.46, 0)", "conduction_bottom_at": "zone-boundary point k = (0, 1, 0)", "valence_spin_splitting_meV": 0, "valence_spin_splitting_coefficient_α_eV_Å": 0, "conduction_spin_splitting_meV": 0, "conduction_spin_splitting_coefficient_α_eV_Å": 0}, "ground_state": {"method": "r²SCAN", "program": "dft", "energy_above_hull_meV_per_atom": 7, "magnetic_order": "none"}, "notes_on_the_results": {"notes": ["Without the coupling, neither edge is a threefold level that lies clear of the other bands, so no split-off energy is given."]}, "run_times": {"this_property": ["r²SCAN+SOC single point with band energies (12 atoms, 36 k-points, with a search for the band edges over many further k-points): 18 s on 16 vCPUs (Intel Xeon)."]}}